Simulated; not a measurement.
{"formula": "NiRhPt2", "space_group": "Cmmm", "property": "electric field gradients and quadrupole couplings", "method": {"name": "r²SCAN", "program": "our DFT code", "known_error": "These runs use our DFT code's usual PAW data, as the ground state did."}, "notes": ["The gradients are for atoms at rest. Vzz is the tensor's principal value of largest size. A coupling is the size of eQVzz/h, for the isotope's tabulated quadrupole moment Q (Stone, IAEA, INDC(NDS)-0833, 2021).", "Spin–orbit coupling is left out, which can move the gradients at and beside Pt. In our tests it moved some heavy elements' by next to nothing, and Bi's in Bi₂Se₃ by over half.", "We haven't compared a gradient at Pt with measurement, so the known error doesn't cover it.", "The gradients are those of the magnetic state, whose order, uneven filling of the orbitals or slight distortion can give a site a gradient or an asymmetry that the structure's symmetry forbids. Where it makes a site's atoms differ, the largest is given. An NQR line leaves out the hyperfine field of that order, which would split it.", "The remaining notes are on the crystal's structure and ground state.", "r²SCAN can give a metal moments that are too large, or that the real one lacks, and can choose the wrong order."], "caution": "Some of these results are doubtful; see the notes after them.", "values": {"sites": {"Ni": {"Vzz_1e21_V_per_m2": -4.01, "asymmetry": 0.76, "isotope": "61Ni", "quadrupole_coupling_size_MHz": 15.7, "highest_NQR_line_MHz": 8.58}, "Rh": {"Vzz_1e21_V_per_m2": 1.77, "asymmetry": 0.03}, "Pt": {"Vzz_1e21_V_per_m2": -3.18, "asymmetry": 0.94, "Vzz_axis": "at 14° to its shortest bond (to Pt)"}}}, "structure": {"cell": {"a": 5.393, "b": 7.64, "c": 2.71}, "sites": [["Ni", "2a", 0, 0, 0], ["Rh", "2b", 0.5, 0, 0], ["Pt", "4f", 0.25, 0.25, 0.5]], "relaxed_in": "r²SCAN", "starting_structure": "a calculated one from the Alexandria database"}, "ground_state": {"method": "r²SCAN", "program": "our DFT code", "energy_above_hull_meV_per_atom": 1, "magnetic_order": "ferromagnetic"}, "notes_on_the_results": {"notes": ["By Löwdin's projections in our DFT code, Pt's d orbitals hold 8.94 electrons, and dxy + dx²−y² − (dxz + dyz)/2 − dz² is −0.03, with z along the axis of Vzz. These counts move charge from anions to cations, so they compare only between sites with like neighbours, and to about 0.03 electron. A positive imbalance makes Vzz more positive, but uneven p orbitals, which aren't counted, often outweigh it.", "The gradient at Pt is what is left of large parts that cancel.", "The gradient at Ni is less sure than the known error says. In our repeats of gradients over 0.3 × 10²¹ V/m² that passed our other checks, our DFT code's and VASP's sizes differed by over a quarter at 17 of 48 sites of Ni, against 4% of the sites of most other elements.", "At Ni and Rh, a coarser mesh of k-points may change the gradient by up to a quarter, or by 0.04 × 10²¹ V/m² where it is small.", "Where the asymmetry is near 1, Vzz's sign and axis say little."]}, "run_times": {"this_property": ["Our DFT code, r²SCAN single point with electric field gradients (4 atoms, 18,522 k-points, spin-polarised): 3.4 min on 16 vCPUs (Intel Xeon).", "Our DFT code, r²SCAN single point with electric field gradients on a coarser k-mesh as a check (4 atoms, 6,750 k-points, spin-polarised): 99 s on 16 vCPUs (Intel Xeon).", "Our DFT code, r²SCAN single point (4 atoms, 3,672 k-points, spin-polarised): 55 s on 16 vCPUs (AMD EPYC).", "Together these used 95 vCPU-minutes."]}}